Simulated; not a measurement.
{"formula": "UIrGa5", "space_group": "P4/mmm", "property": "Bader charges", "method": {"name": "r²SCAN, with Bader's analysis of the density", "program": "our DFT code", "known_error": "In our tests on over 100 crystals, our DFT code's and VASP's mean charges of an element differed by 0.01 e in the median, and by about 0.3 e at most, in perchlorates, where our DFT code's match a calculation with all the electrons."}, "notes": ["Sites are numbered by element in the order of the structure's list, and are given only where an element's atoms differ by 0.05 e or more.", "A Bader charge is not an oxidation state: in a salt it's usually smaller, and in an alloy it also counts how the atoms share the space.", "Our own script averages the atoms' charges, and gives any maximum of the density on a bond between two like atoms of a non-metal or metalloid to those atoms.", "Electrons between the atoms, as in an electride, count as an atom's unless the density has a maximum there.", "The values leave out spin–orbit coupling.", "The remaining notes are on the crystal's structure and ground state.", "A partly filled 5f shell has several states in r²SCAN, and a calculation can end in one that is up to 0.1 eV per atom above the lowest, with another gap and another ranking of the magnetic orders. In our tests, r²SCAN's volumes for metals with moments on uranium ran from 4% too small to 7% too large.", "DFT can miss strong correlation in the 5f bands of uranium, so the real states at the Fermi level may be quite different.", "r²SCAN can give a metal moments that are too large, or that the real one lacks, and can choose the wrong order."], "caution": "The crystal's structure or ground state is in some doubt; see the notes after the results.", "structure": {"cell": {"a": 4.323, "c": 6.767}, "sites": [["U", "1a", 0, 0, 0], ["Ir", "1b", 0, 0, 0.5], ["Ga", "1c", 0.5, 0.5, 0], ["Ga", "4i", 0, 0.5, 0.3015]], "relaxed_in": "r²SCAN", "starting_structure": "a measured one from the Crystallography Open Database"}, "values": {"mean_charges_e": {"U": 1.25, "Ir": -1.45, "Ga": 0.04}, "charges_of_unlike_sites_e": {"Ga1": -0.39, "Ga2": 0.15}, "mean_basin_volumes_Å3": {"U": 20.4, "Ir": 22.4, "Ga": 16.7}}, "ground_state": {"method": "r²SCAN", "program": "our DFT code", "energy_above_hull_meV_per_atom": 0, "magnetic_order": "antiferromagnetic"}, "notes_on_the_results": {"notes": ["The remaining notes are on the crystal's structure and ground state.", "The ground state's moments on uranium are the spins alone, without the orbital moments that spin–orbit coupling brings. The real moments on uranium, and their order, may be quite different, and in many such metals they vanish."]}, "run_times": {"this_property": ["Our DFT code, r²SCAN single point with Bader charges (14 atoms, 392 k-points, spin-polarised): 47 s on 16 vCPUs (AMD EPYC)."]}}